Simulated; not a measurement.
{"title": "A matched pair for the selective deposition of HfO₂: Hf(NEtMe)₄, with BuPO₃H₂ as the inhibitor, on Cu(111) and on SiO₂", "precursor": "Hf(NEtMe)₄ [tetrakis(ethylmethylamido)hafnium]", "inhibitor": "BuPO₃H₂ [butylphosphonic acid]", "co-reactant": "H₂O [water]", "series": ["Selective deposition: each precursor, after BuPO₃H₂ [butylphosphonic acid], on two surfaces. The first is bare Cu(111), and the second is amorphous SiO₂ with 4.1 OH per nm²", "Selective deposition: Hf(NEtMe)₄ [tetrakis(ethylmethylamido)hafnium], after each inhibitor, on two surfaces. The first is bare Cu(111), and the second is amorphous SiO₂ with 4.1 OH per nm²"], "method": "Plane-wave PAW DFT, on periodic slabs. Learned potentials quenched any glass and proposed the poses and paths, and r²SCAN+rVV10 refined the lowest, so it gives the structures, bond lengths and charges. The other functionals' energies are single points on those structures, with hybrids only where the slab has a gap. A lower pose or path may exist, and only a few sorts of first reaction were searched. On a layer those were up to three sorts at what is left of the surface, and one attack on the inhibitor.", "known_errors": "Such calculations failed our test of whether they predict a measured selectivity. A kinetic rule, which we fixed beforehand, turned their energies into a call of growth on one surface, on the other, or with no selectivity. It was right for 22 of 50 published cases (44%), where always saying “no selectivity” is right for 25. Of the 25 selective cases it got 6 and had 3 backwards, and it called 9 of the other 25 selective. Where all the functionals agreed it was right for 19 of 38. On 24 further cases it got 11, as does that same guess. This tests the slabs, the energies and that rule together, and says nothing of any one energy's accuracy. The simpler comparisons of rates that are given here weren't tested themselves, and neither they nor the methods' agreement should be read as a forecast of whether or where a film grows. Each surface is one small, ideal patch, which is taken to stay as it is. A rate is that of the most reactive site that was found, however scarce, so a face with few such sites can seem as reactive as one with many. Steps, grain boundaries, dirt, later reactions, the precursor's decomposition in the gas and the growth of nuclei are left out, so a ratio of first steps' rates isn't a film's selectivity. This method's transition states missed our check against measurements: r²SCAN+rVV10 put 18 of 19, mostly of small molecules on silicon and metals, lower against the gas than experiments do, and was off by 0.38 eV on average (76% of their mean size, or 3.7 decades in a rate at 250 °C), and rev-vdW-DF2 by 0.30 eV (59%). A second check judged r²SCAN+rVV10's mean errors by pass marks that we fixed beforehand. Its measurements are mostly of small molecules, and its desorptions mostly of weakly bound ones, near 200 K. The 55 free-energy barriers to desorption from metals were 22% off, mostly too high, which passes, but is no better than guessing one value for all (rev-vdW-DF2 was 30% off, mostly too low, and misses). Without Au and Ag r²SCAN+rVV10's error is 32%, which would miss. The 31 on bare oxides and graphite were 18% off, which passes (rev-vdW-DF2 was 29% off, and misses). The 20 prefactors of desorption were 1.5 decades off, mostly too high, which only just passes, but is no better than guessing one value for all. The 16 free-energy barriers to a first reaction on metals were 26% off, mostly too low, which misses (rev-vdW-DF2 was 26% off, mostly too low, and misses). The 14 free-energy barriers to a layer's decomposition on metals were 51% off, mostly too high, which misses, and is no better than guessing one value for all (rev-vdW-DF2 was 50% off, and misses). The worst was four times too high, in a perfect layer that left its fragments no free site, and 3 more layers gave no value. The 10 chances that a precursor reacts at a collision were 4.2 decades off, too high in 8, which misses, and is no better than guessing one value for all (rev-vdW-DF2 was 4.0 decades off, too high in 8, and misses). About half of those references are our estimates from the dose that saturates a face, whereas the calculation is for its best site. The 12 chances that H₂ or CH₄ reacts at a collision with a metal were 1.6 decades off, too high in 12, which passes (rev-vdW-DF2 was 1.0 decades off, too high in 10, and passes). The 43 full layers' densities were 27% off, which misses. On metals the outcome was right for 42 of 43 molecules that react on heating, and 18 of 27 that leave whole, which misses. Another 5 of its slowest cases hadn't ended. No rate was checked for a precursor of Mo, Ru or Hf, on a native oxide, or for any precursor on a layer. The SiO₂ slab isn't in its lowest form. The values here count from the slab as it was prepared, unless they say otherwise.", "definitions": "Energies are electronic ones, in eV, with no zero-point term. A binding energy, a top and a reaction energy count from the surface and the molecule apart, and are negative where they lie lower. A reaction's top is its highest saddle, or what stands in for one, and its products may lie higher still. Its barrier is that top above the whole molecule's bound state, as it's given. No barrier was searched between that state and the gas or a path's start, so the desorption barrier is taken as the binding's size. A reaction's values are those of the site where its path was followed, and its product may lie lower at another. A table of the fastest reaction's rates takes each method's own fastest at each temperature. But on a layer each reaction's way in from the gas was followed too, and gives the top where it's the harder step. A layer's loss counts from the intact layer, with any co-reactant apart. It's that of one of the better-held molecules, so a weaker one may go sooner, and the last ones later. A method that has no value for it is given r²SCAN+rVV10's in the fates. Those and the uptakes are a freshly dosed layer's, before any co-reactant. A star marks what is bound to the surface, and ·H a molecule or ligand that has taken up a hydrogen.", "rates": {"about": "Rates are by transition-state theory, from each named method's energies on r²SCAN+rVV10's structures, with a value for each temperature. The spread is the range of the methods' logarithms. rev-vdW-DF2 and optB88-vdW are close kin, so their agreement shows little. Gases are ideal, with their translation, rigid rotation, symmetry number and spin. Calculated vibrations are r²SCAN+rVV10's harmonic ones, of the whole molecule and of the surface's light atoms that it engages. A small imaginary one counts as real, and any under 50 cm⁻¹ is raised to that. Estimated vibrations come from a rule of ours, which turns a gas's rigid motions into soft vibrations and is fitted to calculated ones, so their prefactors are only typical ones. On 919 calculated states, most of them outside that fit, it misses the free energy's thermal part by 12% on average (about 13-fold in a rate at 280 °C), and by far more with bulky ligands, so it's shifted to match a like calculated state where there is one. For a bulky precursor that is bonded or reacting on an insulator's layer, that shift instead comes from fits of ours to how tightly its structure is held, made on about 4,000 calculated states. With each face left out in turn, they miss those states' thermal part by 5% on average (about threefold in a rate at 250 °C). They're less sure in the most crowded states, and at a top that is no saddle. On a conductor's layer the same fits are used, and are less sure, since they were made on insulators. They're corrected there by half of their mean miss on the clean face, for that precursor or else for others. Every site is taken to cover 0.2 nm², to match the calculated one, to ignore its neighbours and to trap each molecule that strikes it while it's empty. Desorption follows from that by detailed balance. “At once” marks a constant over kT/h, about 10¹³ s⁻¹, where this theory fails and no spread is given. A reaction's rate is how fast an unreacted site is converted for good, if that were its only reaction. A product can fall back until its by-product leaves, or until a further step uses it up, which is assumed to take a second. Only the time that a site spends unreacted is counted, so a rate can exceed that step's. A reaction with no barrier, whose product lies below the bound molecule, is taken straight from the gas, with no wait as that molecule, so its rate is an upper limit. A layer's group that leaves as a molecule counts as lost only once it's in the gas. An H atom that splits off an arriving molecule on a metal is assumed not to return. The rate includes the wait for a molecule, so it can't exceed the collisions, and methods that all reach that limit may still differ on the barrier. Tunnelling, other conformers and a weakly bound molecule's free gliding are left out, so the spread isn't the whole error. These are single steps on an ideal face, and not rates of growth.", "celsius": [150, 250, 350], "pressures_Pa": {"precursor": 10, "inhibitor": 100, "co-reactant": 100}}, "surfaces": {"Cu(111)": {"is": "bare Cu(111)", "work_function_eV": {"r²SCAN+rVV10": 4.94}}, "SiO₂": {"is": "amorphous SiO₂ with 4.1 OH per nm²", "note": "This is one patch of 1.5 nm² of one glass, whose sites differ from each other and from other patches'. It has strained small rings, and hollows about 5 Å deep.", "slab's_band_edges_from_the_vacuum_eV": {"r²SCAN+rVV10": {"highest_filled": -8.15, "lowest_empty": -1.93}, "HSE06-D3(BJ)": {"highest_filled": -9.09, "lowest_empty": -1.75}}}}, "precursor_on_the_clean_surfaces": {"Cu(111)": {"cell": "1.48 nm², 108 atoms before the gas, 3×3 k-points and 510 eV", "whole_molecule": {"held_by": "3 bonds between its Hf and the face's Cu and 2 bonds between its N and the face's Cu", "shortest_distances_Å": {"its Hf to the face's Cu": 3.02, "its N to the face's Cu": 2.22}, "its_most_stretched_bond": "Hf–N, by 4%", "bader_charge_of_the_bound_molecule_e": 0.11, "binding_energy_eV": {"r²SCAN+rVV10": -1.93, "rev-vdW-DF2": -1.32, "optB88-vdW": -1.54, "spread": "0.61 eV (32%)"}, "vibrations": "calculated", "desorption": {"log10_prefactor_per_second_at_250_C": 21.7, "log10_rate_constant_per_second": {"r²SCAN+rVV10": [-0.3, 3.9, 6.7], "rev-vdW-DF2": [6.9, 9.7, 11.6], "optB88-vdW": [4.3, 7.7, 9.9], "spread": [7.2, 5.8, 4.9]}}}, "fastest_reaction_by_r²SCAN+rVV10_at_250_C": {"equation": "Hf(NEtMe)₄ → C₁₂H₃₁HfN₄* + H*, by C–H scission", "doubts": ["Some of these results are doubtful; see the notes after them."], "sort": "scission of one of its C–H bonds", "lengths_at_its_top_Å": {"C–H, parting": 1.64}, "bader_charge_of_the_gas's_atoms_at_its_end_e": 0.3, "reaction_energy_eV": {"r²SCAN+rVV10": -1.64, "rev-vdW-DF2": -1.05, "optB88-vdW": -1.23, "spread": "0.59 eV (36%)"}, "vibrations": "calculated and estimated", "log10_prefactor_per_second_at_250_C": 13.6, "notes_on_the_results": {"doubts": ["By r²SCAN+rVV10 at 250 °C its H could return within a second, so its rate holds only if that H is carried off."]}}, "other_reactions": [{"equation": "Hf(NEtMe)₄ → Hf(NEtMe)₃* + NEtMe*", "doubts": ["Some of these results are doubtful; see the notes after them."], "r²SCAN+rVV10": {"reaction_energy_eV": -2.09}, "notes_on_the_results": {"doubts": ["At 250 °C its product mostly falls back.", "Its reaction energy is that of a lower form of the product, to which no way was calculated."]}}]}, "SiO₂": {"cell": "1.45 nm², 101 atoms before the gas, 1×1 k-points and 540 eV", "whole_molecule": {"held_by": "1 bond between its N and the face's Si, 1 bond between its Hf and the face's O and 1 hydrogen bond between its N and the face's H", "shortest_distances_Å": {"its N to the face's Si": 1.88, "its Hf to the face's O": 2.26, "its N to the face's H": 1.71}, "its_most_stretched_bond": "Hf–N, by 10%", "bader_charge_of_the_bound_molecule_e": 0.15, "binding_energy_eV": {"r²SCAN+rVV10": -1.71, "rev-vdW-DF2": -1.52, "optB88-vdW": -1.96, "HSE06-D3(BJ)": -1.72, "ωB97M-V": -1.78, "spread": "0.44 eV (26%)"}, "vibrations": "calculated", "desorption": {"log10_prefactor_per_second_at_250_C": 22.7, "log10_rate_constant_per_second": {"r²SCAN+rVV10": [4.2, 7.7, 10.1], "rev-vdW-DF2": [6.4, 9.5, 11.6], "optB88-vdW": [1.2, 5.3, 8.1], "HSE06-D3(BJ)": [4.0, 7.6, 10.0], "ωB97M-V": [3.2, 7.0, 9.5], "spread": [5.2, 4.2, 3.5]}}}, "fastest_reaction_by_r²SCAN+rVV10_at_250_C": {"equation": "O–H* + Hf(NEtMe)₄ → O–Hf(NEtMe)₃* + HNEtMe, with further changes of bonds", "doubts": ["Some of these results are doubtful; see the notes after them."], "sort": "exchange of its NEtMe with the face's O–H", "reaction_energy_with_the_by_product_in_the_gas_eV": {"r²SCAN+rVV10": -2.05, "rev-vdW-DF2": -2.0, "optB88-vdW": -2.23, "HSE06-D3(BJ)": -2.17, "ωB97M-V": -2.01, "spread": "0.23 eV (11%)"}, "desorption_barrier_of_the_by_product_eV": {"r²SCAN+rVV10": 1.4, "rev-vdW-DF2": 1.27, "optB88-vdW": 1.49, "HSE06-D3(BJ)": 1.35, "ωB97M-V": 1.51, "spread": "0.24 eV (17%)"}, "vibrations": "calculated", "notes_on_the_results": {"doubts": ["No barrier was found on the path to its product, so its rate is an upper limit.", "Bonds other than its own changed too, and the energies include that."]}}}}, "inhibitor_on_the_clean_surfaces": {"Cu(111)": {"cell": "1.48 nm², 108 atoms before the gas, 3×3 k-points and 540 eV", "whole_molecule": {"held_by": "1 bond between its O and the face's Cu", "shortest_distances_Å": {"its O to the face's Cu": 2.03}, "bader_charge_of_the_bound_molecule_e": -0.06, "binding_energy_eV": {"r²SCAN+rVV10": -1.35, "rev-vdW-DF2": -1.03, "optB88-vdW": -1.18, "spread": "0.32 eV (24%)"}, "vibrations": "calculated", "desorption": {"log10_prefactor_per_second_at_250_C": 18.6, "log10_rate_constant_per_second": {"r²SCAN+rVV10": [3.2, 6.1, 8.1], "rev-vdW-DF2": [7.0, 9.2, 10.7], "optB88-vdW": [5.2, 7.8, 9.5], "spread": [3.8, 3.1, 2.6]}}}, "fastest_reaction_by_r²SCAN+rVV10_at_250_C": {"equation": "BuPO₃H₂ → O₂P(OH)Bu* + H*, by O–H scission", "doubts": ["Some of these results are doubtful; see the notes after them."], "sort": "scission of its O–H bond", "lengths_at_its_top_Å": {"O–H, parting": 1.41}, "bader_charge_of_the_gas's_atoms_at_its_end_e": -0.98, "reaction_energy_eV": {"r²SCAN+rVV10": -1.81, "rev-vdW-DF2": -1.18, "optB88-vdW": -1.32, "spread": "0.63 eV (35%)"}, "vibrations": "calculated", "log10_prefactor_per_second_at_250_C": 13.1, "notes_on_the_results": {"doubts": ["By r²SCAN+rVV10 at 250 °C its H could return within a second, so its rate holds only if that H is carried off.", "Its reaction energy is that of a lower form of the product, to which no way was calculated."]}}, "other_reactions": [{"equation": "BuPO₃H₂ → C₄H₁₀O₃P* + H*, by C–H scission", "doubts": ["Some of these results are doubtful; see the notes after them."], "r²SCAN+rVV10": {"reaction_energy_eV": -0.74}, "notes_on_the_results": {"doubts": ["Its reaction energy is that of a lower form of the product, to which no way was calculated."]}}]}, "SiO₂": {"cell": "1.45 nm², 101 atoms before the gas, 1×1 k-points and 540 eV", "whole_molecule": {"held_by": "2 hydrogen bonds between its O and the face's H and 2 hydrogen bonds between its H and the face's O", "shortest_distances_Å": {"its O to the face's H": 1.61, "its H to the face's O": 1.77}, "bader_charge_of_the_bound_molecule_e": 0.02, "binding_energy_eV": {"r²SCAN+rVV10": -1.62, "rev-vdW-DF2": -1.52, "optB88-vdW": -1.73, "HSE06-D3(BJ)": -1.7, "ωB97M-V": -1.57, "spread": "0.21 eV (13%)"}, "vibrations": "calculated", "desorption": {"log10_prefactor_per_second_at_250_C": 20.7, "log10_rate_constant_per_second": {"r²SCAN+rVV10": [2.3, 5.8, 8.2], "rev-vdW-DF2": [3.5, 6.8, 9.0], "optB88-vdW": [1.0, 4.8, 7.3], "HSE06-D3(BJ)": [1.3, 5.0, 7.5], "ωB97M-V": [2.9, 6.3, 8.6], "spread": [2.5, 2.0, 1.7]}}}, "fastest_reaction_by_r²SCAN+rVV10_at_250_C": {"equation": "OH* + BuPO₃H₂ → O₂P(OH)Bu* + H₂O", "sort": "condensation of its O–H with the face's O–H group", "lengths_at_its_top_Å": {"O–H, parting": 1.57, "Si–O, parting": 2.0, "H–O, forming": 1.0, "Si–O, forming": 1.71}, "reaction_energy_with_the_by_product_in_the_gas_eV": {"r²SCAN+rVV10": -0.85, "rev-vdW-DF2": -0.8, "optB88-vdW": -0.96, "HSE06-D3(BJ)": -0.97, "ωB97M-V": -0.88, "spread": "0.17 eV (20%)"}, "the_same_with_the_product_settled_to_a_lower_form_which_the_rates_do_not_use_eV": {"r²SCAN+rVV10": -1.06, "rev-vdW-DF2": -1.01, "optB88-vdW": -1.19, "HSE06-D3(BJ)": -1.18, "ωB97M-V": -1.04, "spread": "0.18 eV (17%)"}, "desorption_barrier_of_the_by_product_eV": {"r²SCAN+rVV10": 0.46, "rev-vdW-DF2": 0.36, "optB88-vdW": 0.41, "HSE06-D3(BJ)": 0.38, "ωB97M-V": 0.41, "spread": "0.10 eV (22%)"}, "vibrations": "calculated", "log10_prefactor_per_second_at_250_C": 12.1}, "other_reactions": [{"equation": "BuPO₃H₂ → O₂P(OH)Bu* + H*, by O–H scission, opening one of the face's Si–O bonds", "doubts": ["Some of these results are doubtful; see the notes after them."], "r²SCAN+rVV10": {"reaction_energy_eV": -1.45}, "notes_on_the_results": {"doubts": ["At 250 °C its product mostly falls back.", "Its top has no imaginary vibration among the atoms that were moved, so it's very flat, or needs more of the face to move.", "Its reaction energy is that of a lower form of the product, to which no way was calculated."]}}]}}, "inhibitor_layers": {"Cu(111)": {"form": "a layer of PC₄H₁₀O₃ from BuPO₃H₂, held by O–Cu bonds (BuPO₃H₂ → PC₄H₁₀O₃* + ½ H₂)", "molecules_in_the_cell": 8, "molecules_per_nm2": 5.4, "height_Å": 8.6, "bonds_to_the_face": {"O–Cu": {"for_each_molecule": 2.2, "mean_Å": 2.08}}, "share_of_the_face_hidden_from_above": 1.0, "widest_opening_from_above_Å": 0.0, "widest_opening_with_one_missing_Å": 1.6, "energy_of_adding_the_first_eV": {"r²SCAN+rVV10": -1.5, "rev-vdW-DF2": -1.01, "optB88-vdW": -1.19, "spread": "0.49 eV (33%)"}, "loss_by_heat": {"equation": "C₄H₁₀O₃P* → C₄H₁₀O₂P* + O*", "doubts": ["An acid's layer on a metal may also decompose by C–H scission, which wasn't searched, and so may go far sooner than this.", "Some of these results are doubtful; see the notes after them."], "reaction_energy_eV": {"r²SCAN+rVV10": 2.04, "rev-vdW-DF2": 2.04, "optB88-vdW": 2.11, "spread": "0.07 eV (3%)"}, "vibrations": "calculated and estimated", "notes_on_the_results": {"doubts": ["By r²SCAN+rVV10 at 250 °C its product mostly falls back, so its rate of crossing is an upper limit on its decomposing by this path.", "In C₄H₁₀O₃P* → C₄H₁₀O₂P* + O* nothing was followed to the gas. Its products lie where the path ended, which may be far above their lowest places. So the molecule may decompose nearly as fast as it crosses that top.", "At the top of C₄H₁₀O₃P* → C₄H₉* + HO₃P* one of the face's Cu atoms is pulled 2.8 Å out of it. The top's energy includes that, so it isn't the reaction's on a flat face."]}}, "loss_by_H₂O": {"equation": "C₄H₁₀O₃P* + H₂O → BuPO₃H₂ + OH*", "doubts": ["Some of these results are doubtful; see the notes after them."], "note": "In r²SCAN+rVV10 its top is crossed far faster than this, and the rate is set by the escape of what leaves.", "reaction_energy_with_the_by_product_adsorbed_eV": {"r²SCAN+rVV10": 0.1, "rev-vdW-DF2": 0.28, "optB88-vdW": 0.27, "spread": "0.18 eV (180%)"}, "vibrations": "calculated", "notes_on_the_results": {"doubts": ["This is of H₂O's binding. The face has rearranged under the bound molecule, in that 2 of its Cu–O bonds parted. The binding includes that, and no barrier to it was searched for.", "The layer is crowded, in that its weakest molecule gains 0.6 eV less than a lone one in r²SCAN+rVV10. Any one molecule's loss can relieve that, so a fast loss may only thin the layer."]}}}, "SiO₂": {"form": "a layer of PC₄H₁₀O₃ from BuPO₃H₂, held by O–Si bonds, in place of some of the face's OH (BuPO₃H₂ + OH* → PC₄H₁₀O₃* + H₂O)", "molecules_in_the_cell": 5, "molecules_per_nm2": 3.4, "height_Å": 6.0, "bonds_to_the_face": {"O–Si": {"for_each_molecule": 1.0, "mean_Å": 1.62}}, "hydrogen_bonds": {"the face's O–H to its O": {"for_each_molecule": 0.2, "mean_Å": 1.59}, "its O–H to the face's O": {"for_each_molecule": 0.2, "mean_Å": 1.89}}, "share_of_the_face_hidden_from_above": 0.88, "widest_opening_from_above_Å": 2.2, "widest_opening_with_one_missing_Å": 2.9, "face's_protons_left_in_the_cell": {"O–H": 1}, "energy_of_adding_the_first_eV": {"r²SCAN+rVV10": -1.03, "rev-vdW-DF2": -1.0, "optB88-vdW": -1.17, "HSE06-D3(BJ)": -1.16, "ωB97M-V": -1.01, "spread": "0.17 eV (17%)"}, "loss_by_heat": {"equation": "C₄H₁₀O₃P* + H* → BuPO₃H₂", "doubts": ["Some of these results are doubtful; see the notes after them."], "note": "In r²SCAN+rVV10 its top is crossed far faster than this, and the rate is set by the escape of what leaves.", "reaction_energy_with_the_by_product_in_the_gas_eV": {"r²SCAN+rVV10": 3.76, "rev-vdW-DF2": 3.46, "optB88-vdW": 3.73, "HSE06-D3(BJ)": 3.72, "ωB97M-V": 3.72, "spread": "0.30 eV (8%)"}, "vibrations": "calculated", "notes_on_the_results": {"doubts": ["The layer is crowded, in that its weakest molecule gains 0.4 eV less than a lone one in r²SCAN+rVV10. Any one molecule's loss can relieve that, so a fast loss may only thin the layer.", "At the end of the path of C₄H₁₀O₃P* + H* → BuPO₃H₂, what should leave has given a proton away, and is still bonded to the face's Si. So that state isn't the equation's products, and no energy is given for those on the surface."]}}, "loss_by_H₂O": {"equation": "C₄H₁₀O₃P* + H₂O → BuPO₃H₂ + OH*", "doubts": ["Some of these results are doubtful; see the notes after them."], "vibrations": "calculated", "notes_on_the_results": {"doubts": ["One of its bonds parts where no saddle was located, so its saddle is that of another stage.", "The layer is crowded, in that its weakest molecule gains 0.4 eV less than a lone one in r²SCAN+rVV10. Any one molecule's loss can relieve that, so a fast loss may only thin the layer."]}}}}, "precursor_on_a_full_layer": {"Cu(111)": {"cell": "1.48 nm², with 252 atoms in the slab and its layer, 2×2 k-points and a cutoff of 540 eV", "not_searched": ["The products of an attack at the O that anchors the inhibitor, with a ligand going to the face's Cu didn't keep their bonds as DFT relaxed them."], "whole_molecule": {"held_by": "no bond or hydrogen bond, going by distances", "shortest_distances_Å": {"its N to an inhibitor's H": 2.63}, "height_of_its_Hf_above_the_undisturbed_layer's_highest_heavy_atom_Å": 4.4, "bader_charge_of_the_bound_molecule_e": 0.01, "binding_energy_eV": {"r²SCAN+rVV10": -0.59, "rev-vdW-DF2": -0.52, "optB88-vdW": -0.83, "spread": "0.31 eV (53%)"}, "vibrations": "estimated", "desorption": {"log10_rate_constant_per_second": {"r²SCAN+rVV10": ["at once", "at once", "at once"], "rev-vdW-DF2": ["at once", "at once", "at once"], "optB88-vdW": [11.9, "at once", "at once"]}}}}, "SiO₂": {"cell": "1.45 nm², with 181 atoms in the slab and its layer, 1×1 k-points and a cutoff of 540 eV", "whole_molecule": {"held_by": "no bond or hydrogen bond, going by distances", "shortest_distances_Å": {"its H to an inhibitor's H": 2.08}, "height_of_its_Hf_above_the_undisturbed_layer's_highest_heavy_atom_Å": 0.8, "bader_charge_of_the_bound_molecule_e": 0.01, "binding_energy_eV": {"r²SCAN+rVV10": -0.96, "rev-vdW-DF2": -0.9, "optB88-vdW": -1.38, "HSE06-D3(BJ)": -1.01, "ωB97M-V": -1.11, "spread": "0.48 eV (50%)"}, "vibrations": "estimated", "desorption": {"log10_prefactor_per_second_at_250_C": 20.4, "log10_rate_constant_per_second": {"r²SCAN+rVV10": [10.3, 12.2, "at once"], "rev-vdW-DF2": [11.1, 12.9, "at once"], "optB88-vdW": [5.3, 8.2, 10.2], "HSE06-D3(BJ)": [9.7, 11.8, "at once"], "ωB97M-V": [8.5, 10.8, 12.3], "spread": [5.8, 4.7, null]}}}}}, "precursor_on_a_layer_with_one_molecule_missing": {"Cu(111)": {"cell": "1.48 nm², with 234 atoms in the slab and its layer, 2×2 k-points and a cutoff of 540 eV", "not_searched": ["The products of scission of one of its C–H bonds didn't keep their bonds as DFT relaxed them."], "whole_molecule": {"held_by": "no bond or hydrogen bond, going by distances", "shortest_distances_Å": {"its H to an inhibitor's H": 2.27}, "height_of_its_Hf_above_the_undisturbed_layer's_highest_heavy_atom_Å": 4.0, "bader_charge_of_the_bound_molecule_e": 0.01, "binding_energy_eV": {"r²SCAN+rVV10": -0.63, "rev-vdW-DF2": -0.54, "optB88-vdW": -0.86, "spread": "0.32 eV (51%)"}, "vibrations": "estimated", "desorption": {"log10_rate_constant_per_second": {"r²SCAN+rVV10": ["at once", "at once", "at once"], "rev-vdW-DF2": ["at once", "at once", "at once"], "optB88-vdW": [11.5, "at once", "at once"]}}}, "notes_on_the_results": {"doubts": ["The search met a form of the layer that lies 0.76 eV below the one that it was given, and its energies count from that."]}}, "SiO₂": {"cell": "1.45 nm², with 165 atoms in the slab and its layer, 1×1 k-points and a cutoff of 540 eV", "whole_molecule": {"held_by": "bonding of its Hf to an inhibitor's O and hydrogen bonding of its N to the face's H", "shortest_distances_Å": {"its N to the face's H": 1.65, "its Hf to an inhibitor's O": 2.26}, "height_of_its_Hf_above_the_undisturbed_layer's_highest_heavy_atom_Å": -2.9, "bader_charge_of_the_bound_molecule_e": 0.09, "binding_energy_eV": {"r²SCAN+rVV10": -1.62, "rev-vdW-DF2": -1.39, "optB88-vdW": -2.12, "HSE06-D3(BJ)": -1.6, "ωB97M-V": -1.87, "spread": "0.73 eV (45%)"}, "vibrations": "estimated", "desorption": {"log10_prefactor_per_second_at_250_C": 22.9, "log10_rate_constant_per_second": {"r²SCAN+rVV10": [4.7, 8.2, 10.6], "rev-vdW-DF2": [7.4, 10.4, 12.4], "optB88-vdW": [-1.3, 3.4, 6.5], "HSE06-D3(BJ)": [5.0, 8.4, 10.7], "ωB97M-V": [1.8, 5.8, 8.6], "spread": [8.7, 7.0, 5.9]}}}, "fastest_reaction_by_r²SCAN+rVV10_at_250_C": {"equation": "[C₄H₉O₃P]H* + Hf(NEtMe)₄ → [C₄H₉O₃P]Hf(NEtMe)₃* + HNEtMe, where the inhibitor's group is in square brackets", "doubts": ["Some of these results are doubtful; see the notes after them."], "sort": "an attack at the inhibitor's own O–H", "reaction_energy_with_the_by_product_in_the_gas_eV": {"r²SCAN+rVV10": -2.09, "rev-vdW-DF2": -1.88, "optB88-vdW": -2.42, "HSE06-D3(BJ)": -2.15, "ωB97M-V": -2.33, "spread": "0.54 eV (26%)"}, "desorption_barrier_of_the_by_product_eV": {"r²SCAN+rVV10": 0.62, "rev-vdW-DF2": 0.47, "optB88-vdW": 0.73, "HSE06-D3(BJ)": 0.45, "ωB97M-V": 0.79, "spread": "0.34 eV (55%)"}, "vibrations": "estimated", "notes_on_the_results": {"doubts": ["No barrier was found on the path to its product, so its rate is an upper limit.", "That nothing hinders its way from the gas is the learned potential's finding alone.", "Its product's acid group has another O that could also bond to the Hf. That chelate wasn't searched for, and may be lower."]}}, "other_reactions": [{"equation": "O–H* + Hf(NEtMe)₄ → O–Hf(NEtMe)₃* + HNEtMe", "doubts": ["Some of these results are doubtful; see the notes after them."], "r²SCAN+rVV10": {"reaction_energy_with_the_by_product_in_the_gas_eV": -1.01}, "notes_on_the_results": {"doubts": ["Its saddle wasn't followed down to the reactants and the products.", "In DFT its products didn't keep the equation's bonds while they lay together on the surface, so only their energy apart is given."]}}]}}, "comparison": {"about": "These are calculated steps on ideal slabs, and no forecast of whether or where a film grows, even where the methods agree. A rule that we built on such steps called 22 of 50 published cases of selective deposition rightly (44%), where always saying “no selectivity” gets 25. What follows comes from the same states as the rates above. The precursor's uptake is how often an empty site gains it for at least a second. Where the bound molecule stays that long, every collision is assumed to count, less any that a calculated saddle before that state turns back. Otherwise it's the collisions times the chance of its likeliest reaction that leaves its central atom there. It has a range where a product can fall back or carry that atom off, or where the whole molecule, if it ignored its neighbours, would fill most sites but leaves within a second, as the further step that uses that state up takes a second or no time. Where r²SCAN+rVV10 has a by-product leave within that second, its calculated exit is the further step, and gives no range. By our own criterion the inhibitor stays where a lone molecule takes the layer's form within 100 s at 100 Pa, and then can't return to the gas within a second. A form that loses an H to a metal, or an acidic one to a bare metallic nitride's N or a metal's adsorbed O (whose hop to the metal is assumed), stays instead unless it's over 0.2 eV uphill in free energy, with that H adsorbed or gone as H₂ at 0.1 Pa, and always where we lack the H's energy. The layer is then taken to be complete, unless heat removes one of its molecules, or takes one over the top of a scission on a metal (other than a β hydrogen's), within a second, which may only thin it, and the precursor then has no rate. Nor has it where a form that wouldn't last crosses such a top, or loses one of two fragments other than H, sooner than it returns to the gas. Otherwise, where no form stays the surface is taken to be clean, though a few molecules may still break there, and where only another form does, whose layer wasn't calculated, the precursor has no rate. A layer is full by our own cut-off on what a further molecule gains, and a missing molecule's site is as it was before the inhibitor came. Further bonds, cross-links and reactions of a molecule's leftover ligands are left out, and only a few sorts of loss were searched. A form that has given off a by-product is assumed not to return, though on a hydroxylated oxide it might, by taking a neighbouring OH's proton.", "the_inhibitor's_fate": {"Cu(111)": {"note": "These leave out a possible way of decomposing, which wasn't searched.", "r²SCAN+rVV10": ["stays", "stays", "stays"], "rev-vdW-DF2": ["stays but may not fill its layer", "stays but may not fill its layer", "stays but may not fill its layer"], "optB88-vdW": ["stays", "stays", "stays but may not fill its layer"]}, "SiO₂": {"r²SCAN+rVV10": ["stays", "stays", "stays"], "rev-vdW-DF2": ["stays", "stays", "stays"], "optB88-vdW": ["stays", "stays", "stays"], "HSE06-D3(BJ)": ["stays", "stays", "stays"], "ωB97M-V": ["stays", "stays", "stays"]}}, "log10_of_the_precursor's_uptake_on_Cu(111)_over_that_on_SiO₂": {"without the inhibitor": {"r²SCAN+rVV10": [0.0, 0.0, 0.0], "rev-vdW-DF2": [0.0, -0.4, -1.5], "optB88-vdW": [0.0, 0.0, -0.3], "spread": [0.0, 0.4, 1.5]}}, "at_250_C": {"the inhibitor": "By r²SCAN+rVV10, on Cu(111) the inhibitor stays, and on SiO₂ it stays. On Cu(111) the layer's form lasts only if the H that it loses is carried off. On Cu(111) the layer may decompose far sooner than calculated, by a scission that wasn't searched.", "without the inhibitor": "By r²SCAN+rVV10, on Cu(111) the precursor is taken up by reacting (Hf(NEtMe)₄ → C₁₂H₃₁HfN₄* + H*, by C–H scission), at about 10^4 s⁻¹. On Cu(111) that holds only if the H that it loses doesn't return. On SiO₂ the precursor is taken up by reacting (O–H* + Hf(NEtMe)₄ → O–Hf(NEtMe)₃* + HNEtMe, with further changes of bonds), at about 10^4 s⁻¹. On SiO₂ DFT didn't search for a barrier on the way to that path's start, so the rate may be too high. Its calculated uptake is within tenfold on the two by all 3 methods. It's over 1 s⁻¹ on both by all 3 methods."}}, "run_times": {"about": "Measured hours of all the calculations that this pair draws on, most of which other records share. A card is a GPU.", "programs": ["dft", "dft", "PET-MAD-S 1.6.0", "dft-python", "simple-dftd3 1.7"], "r²SCAN+rVV10": {"core_hours": 2958.37}, "rev-vdW-DF2": {"core_hours": 365.78}, "optB88-vdW": {"core_hours": 388.6}, "HSE06-D3(BJ)": {"core_hours": 36.0, "card_hours": 0.17}, "ωB97M-V": {"core_hours": 146.29, "card_hours": 0.34}, "searches, and other runs": {"core_hours": 1571.22, "card_hours": 0.29}}}